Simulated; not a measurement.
{"formula": "LiCaPdF6", "space_group": "P4_2nm", "property": "refractive index and optical absorption", "method": {"name": "r²SCAN by independent particles, moved to HSE06's gap, without excitons, local fields, phonons or spin–orbit coupling", "program": "dft", "known_error": "We have no test on magnets, and in our tests on 54 other crystals with direct gaps over 1.2 eV, it missed the refractive index measured below the gap by 3% on average."}, "notes": ["The onsets share the error of HSE06's gap. In our one test on a magnet of a 4d or 5d metal HSE06's gap was about 2 eV wider than the measured one, and in 44 magnetic insulators of 3d metals it missed by 0.7 eV on average.", "The remaining notes are on the crystal's structure and ground state.", "r²SCAN can choose the wrong magnetic order, or give one to a crystal that really has none."], "caution": "Some of these results are doubtful; see the notes after them.", "values": {"refractive_index_at_long_wavelengths": 1.6, "electronic_permittivity": 2.55, "refractive_index_at_589_nm": 1.62, "refractive_index_at_589_nm_by_polarisation": {"across c": 1.61, "along c": 1.65}, "birefringence_at_long_wavelengths": 0.027, "birefringence_at_589_nm": 0.032, "abbe_number": null, "onset_of_direct_absorption_at_1_per_μm_eV": 2.7, "onset_above_band_gap_eV": 0.08, "onset_of_direct_absorption_at_10_per_μm_eV": 5.81, "direct_absorption_at_589_nm_per_μm": 0, "efficiency_of_an_ideal_solar_cell_0.5_μm_thick_by_direct_absorption_percent": 3.4}, "structure": {"cell": {"a": 4.852, "c": 9.979}, "sites": [["Li", "2a", 0, 0, 0], ["Ca", "2a", 0, 0, 0.3482], ["Pd", "2a", 0, 0, 0.6777], ["F", "4c", 0.1818, 0.1818, 0.8451], ["F", "4c", 0.2061, 0.2061, 0.5235], ["F", "4c", 0.2184, 0.2184, 0.1744]], "relaxed_in": "r²SCAN", "starting_structure": "a calculated one from the Alexandria database"}, "ground_state": {"method": "r²SCAN", "program": "dft", "energy_above_hull_meV_per_atom": 69, "magnetic_order": "ferromagnetic", "kind_of_order_is_decided_in_this_method": false}, "notes_on_the_results": {"notes": ["Every transition is moved up by 1.72 eV, which makes the least direct gap 2.63 eV, as in HSE06. That is also its band gap.", "The transition across r²SCAN's least direct gap, at A, is forbidden or nearly so: its Kane energy 2|p|²/m is under 0.01 eV. No transition at that point up to 3.0 eV higher has a mean Kane energy of 1 eV.", "Some polarisation reaches 1 per μm at 2.68 eV, and at 2.77 eV all of them do, a spread of 0.09 eV. By axis, it is first reached at 2.68 eV across c and 2.77 eV along c. In between, the strongest absorption falls back to 1.1 per μm, at 2.76 eV.", "Up to 10 eV, the mean ε₂, smoothed by 0.1 eV, has peaks of 0.20 at 4.7 eV, 3.1 at 6.5 eV, 4.1 at 7.2 eV and 3.3 at 7.7 eV.", "The mean index rises by 0.0316 from 656 to 486 nm, for an Abbe number of 19.8, which doesn't count, since the crystal absorbs at or near those wavelengths.", "Sunlight (AM1.5G) offers 4.7 mA/cm² above the band gap of 2.63 eV, of which a film 500 nm thick on a mirror, with no reflection at its front, absorbs 1.6. With only the radiative loss of a perfect absorber with that gap, a film's efficiency would be 3.4%. That is as uncertain as the absorption near the edge.", "The shift exceeds the gap that it corrects, so the strength of the absorption near the edge is uncertain. Where that absorption is strong, the index is uncertain too, even at long wavelengths. In a magnet one shift for all transitions is crude, and those within an ion's own shell, which colour many such crystals, are missing.", "The remaining notes are on the crystal's structure and ground state.", "The magnetic order is undecided, since the lowest states are too close to rank with confidence.", "Without a U, the gap in r²SCAN of a compound with moments on an open d shell can be several times too narrow."]}, "run_times": {"this_property": ["HSE06 single point with band energies (18 atoms, 75 k-points, bands at 7 k-points, spin-polarised): 50 s on 16 vCPUs (AMD EPYC).", "r²SCAN single point with independent-particle optics (18 atoms, 200 k-points, 146 bands, k·p interpolation between the k-points, spin-polarised): 72 s on 16 vCPUs (Intel Xeon).", "r²SCAN single point with independent-particle optics (18 atoms, 200 k-points, 1 k-point for the optics, 44 empty bands, spin-polarised): 39 s on 16 vCPUs (Intel Xeon).", "Together these used 43 vCPU-minutes."]}}